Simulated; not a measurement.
{"formula": "K3SrPu2O9", "space_group": "Cm", "property": "Bader charges", "method": {"name": "r²SCAN+U (U = 1 eV on Pu), with Bader's analysis of the density", "program": "our DFT code", "known_error": "In our tests on over 100 crystals, our DFT code's and VASP's mean charges of an element differed by 0.01 e in the median, and by about 0.3 e at most, in perchlorates, where our DFT code's match a calculation with all the electrons."}, "notes": ["Sites are numbered by element in the order of the structure's list, and are given only where an element's atoms differ by 0.05 e or more.", "A Bader charge is not an oxidation state: in a salt it's usually smaller, and in an alloy it also counts how the atoms share the space.", "Our own script averages the atoms' charges, and gives any maximum of the density on a bond between two like atoms of a non-metal or metalloid to those atoms.", "The values leave out spin–orbit coupling.", "The remaining notes are on the crystal's structure and ground state.", "With spin–orbit coupling a gap in r²SCAN+U is usually too narrow, so it needn't be nearer the real one than the gap without.", "r²SCAN+U can choose the wrong magnetic order, or give one to a crystal that really has none.", "With a U, an order of the f orbitals can distort a crystal far more than it really does."], "caution": "The crystal's structure or ground state is in some doubt; see the notes after the results.", "structure": {"cell": {"a": 10.649, "b": 6.08, "c": 7.534, "beta": 90.41}, "sites": [["K", "2a", 0, 0, 0], ["K", "2a", 0.3329, 0, 0.3338], ["K", "2a", 0.6664, 0, 0.6549], ["Sr", "2a", 0.0013, 0, 0.4957], ["Pu", "2a", 0.3334, 0, 0.839], ["Pu", "2a", 0.6693, 0, 0.1545], ["O", "2a", 0.1998, 0, 0.6689], ["O", "2a", 0.4707, 0, 0.0152], ["O", "2a", 0.8326, 0, 0.284], ["O", "4b", 0.1019, 0.2751, 0.3122], ["O", "4b", 0.2359, 0.2511, 0.9793], ["O", "4b", 0.4207, 0.2274, 0.7025]], "relaxed_in": "r²SCAN+U (U = 1 eV on Pu)", "starting_structure": "a calculated one from the Alexandria database"}, "values": {"mean_charges_e": {"K": 0.87, "Sr": 1.63, "Pu": 2.7, "O": -1.07}, "charges_of_unlike_sites_e": {"Pu1": 2.75, "Pu2": 2.66, "O1": -1.01, "O2": -1.03, "O3": -1.15, "O4": -1.09, "O5": -1.07, "O6": -1.06}, "mean_basin_volumes_Å3": {"K": 19.2, "Sr": 16.4, "Pu": 13.6, "O": 15.9}}, "ground_state": {"method": "r²SCAN+U", "program": "our DFT code", "energy_above_hull_meV_per_atom": 55, "magnetic_order": "ferrimagnetic"}, "notes_on_the_results": {"notes": ["The remaining notes are on the crystal's structure and ground state.", "The crystal's relaxation began in space group P-3m1 with 15 atoms in the primitive cell, and didn't keep that symmetry.", "The ground state's moments on plutonium are the spins alone, without the orbital moments that spin–orbit coupling brings. The real moments on plutonium, and their order, may be quite different, or they may vanish."]}, "run_times": {"this_property": ["Our DFT code, r²SCAN+U single point with Bader charges (15 atoms, 144 k-points, spin-polarised): 76 s on 16 vCPUs (Intel Xeon)."]}}